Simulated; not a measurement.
{"step": "Al(CH3)3* + CuCl* → Al(CH3)3Cl* + Cu*", "face": "η₂-CuAl(001)", "about": "Part of a network of reactions for the thermal atomic layer deposition of CuAl on itself. The slab was cut from the crystal at rev-vdW-DF2's lattice (a = 12.064, b = 4.085, c = 6.914 Å), and is 11.3 Å thick, with its lowest 70% of atoms held and Al and Cu outermost. That cell is monoclinic, with β = 124.9°. In rev-vdW-DF2 it had the lowest surface energy of 43 endings of 6 low-index faces that aren't polar, each in its smallest cell, at chemical potentials midway between those of the film's equilibria with its two neighbouring solids. In rev-vdW-DF2's tests of this slab with Cl, CO and an adatom, a finer k-mesh than the energies' moved an energy of adsorption by up to 0.02 eV (1.6%), a wider cell (where the site was the same) by 0.01 eV (1.1%), and more held layers by 0.05 eV (3.6%), where the percentages are of those energies' mean size. The film is taken to be this form of the crystal, though it may grow in another, or be amorphous.", "method": "Plane-wave PAW DFT in our DFT code. rev-vdW-DF2 made the structures and vibrations, from starts that learned potentials proposed, and r²SCAN+rVV10, optB88-vdW and RPBE are single points on those structures. optB88-vdW is close kin to rev-vdW-DF2, so their agreement shows little, and RPBE has no dispersion, so it binds large fragments too weakly. A star marks what is adsorbed. Each fragment is alone in its cell on a clean face, where a film that grows is crowded and rough. Energies are electronic, with no zero-point energy unless they say so. The slab is Al60Cu55, with its lowest 80 atoms held, in a cell of 1.23 nm² by 30 Å, with a dipole correction. Its k-mesh is 2×2 shifted for structures and 3×3 shifted for energies, which are extrapolated from a Gaussian smearing of 0.2 eV. Each energy had a search for lower electronic states. rev-vdW-DF2's also tested for a magnet, and the other methods have spin only where it found one. Wavenumbers are with the slab held still, so by the reduced mass the stretch of a bond to one of its atoms is too low, by up to about half where that atom is much the lighter. Reactants and products are each at their lowest found, and apart, from runs that aren't among those timed here. For a metal complex that any cycle doses, a whole silane, H2, O2, O3 and N2O, that is only among the forms in which it lands from the gas. Atoms count as bonded within 1.22 times the sum of their covalent radii plus 0.1 Å, and hollows of different stacking aren't told apart.", "search": "The learned potential PET-MAD began 18 scans and 40 guesses with the bonds half made, and refined the lowest, which it also tried at 24 other places. Another learned potential climbed from 32 copies of the lowest tops. DFT tried 2 of the lowest paths, and a lower one may exist. Moves between sites and conformers are taken to be faster than the step. One calculator jumped between all these structures, which is the likely cause of any warning on its trajectory's energy.", "known_errors": ["Against 15 barriers of small molecules on Ru, Rh, Ir and NiAl, derived from measurements (three are those of functionals that match molecular beams, one of them RPBE), the mean absolute error was 0.41 eV (46% of the mean size) in rev-vdW-DF2, 0.50 (55%) in r²SCAN+rVV10, 0.35 (39%) in optB88-vdW and 0.16 (18%) in RPBE. On average rev-vdW-DF2 put the 7 from the gas 0.56 eV (77%) too low, the 5 splittings on the surface 0.29 eV (31%) too low and the 3 recombinations 0.28 eV (22%) too high. In rev-vdW-DF2, 29 differences between them of over 0.2 eV (0.87 on average) were 58% off, and 86% had the right sign. So rev-vdW-DF2 missed our pass mark (0.2 eV and 25%, with differences under 50% off and 85% right in sign). RPBE met it. Trends between faces are barely tested. No measured case had a halogen, a precursor or a large ligand, or was on Mo or a silicide.", "In all 26 whole reactions that were checked against tabulated enthalpies (of metal halides, carbonyls and RuO₄), all four methods put the way from the gaseous precursor to the film too far uphill, by a mean 1.6 to 1.9 eV a molecule (47% to 57% of the mean size). Their spread doesn't show this error, and how it's shared among the steps is unknown.", "A random 162 steps were searched again on PET-MAD alone, about three times as hard and from another seed. In rev-vdW-DF2 its top was over 0.1 eV lower (about 14% of a typical barrier) in 24, and that much higher in 11. Only 10 of the lower ones were converged saddles that lead to the products, and those were at most 0.5 eV lower.", "As a test of the program alone, VASP made r²SCAN+rVV10 single points on the same structures for 1099 steps of smaller fragments without spin. Its barriers differed from our DFT code's by a mean 0.004 eV (0.6% of their mean size), and by at most 0.03."], "outcome": "On the lowest proposed path DFT couldn't converge this step's saddle, so the barrier is only an estimate, which may be too high or too low. The top is no stationary point: DFT relaxed it with its reacting coordinates held where PET-MAD's path was highest, and with springs on any other bond within the adsorbate that was about to part. ", "reaction_energy_eV": {"rev-vdW-DF2": 0.47, "r²SCAN+rVV10": 0.76, "optB88-vdW": 0.35, "RPBE": 0.33, "range": "0.43 eV, 90% of their mean size (0.41 eV without RPBE)", "signs": "agree"}, "in_rev-vdW-DF2": {"apart": {"Al(CH3)3*": "Al to 2 Al and 1 Cu; C to 1 Al (×2)", "CuCl*": "Cu to 3 Al and 2 Cu; Cl to 1 Al", "Al(CH3)3Cl*": "C to 1 Al; Cl to 1 Al", "Cu*": "Cu to 3 Al and 2 Cu"}, "at_the_top": {"bonds_to_the_slab_Å": {"Al1–Cu(s)": [2.67], "Al1–Al(s)": [2.74, 3.04], "C6–Al(s)": [2.07], "Cu14–Cu(s)": [2.45, 2.55], "Cu14–Al(s)": [2.46, 2.47, 2.5], "Cl15–Al(s)": [2.32, 2.8]}, "own_bonds_Å": {"Al1–C2": 1.98, "Al1–C6": 2.41, "Al1–C10": 1.98}, "bader_charge_e": -1.81, "bader_charges_e": {"Al1": 2.01, "C2": -0.69, "C6": -0.82, "C10": -0.7, "Cu14": -0.73, "Cl15": -0.84}, "work_function_eV": {"clean": 4.09, "with_it": 4.4}, "d_band_centre_of_the_bonded_atoms_when_clean_eV": -3.54, "largest_move_of_a_slab_atom_Å": 0.45, "wavenumbers_cm-1": "38i 34 58 76 79 96 109 119 120 131 143 146 159 190 205 220 227 272 405 543 582 592 615 638 664 685 700 1160 1172 1203 1370 1389 1393 1395 1402 1413 2886 2922 2924 2943 2983 2998 3006 3018 3024", "structure_Å": "Al1 0.00 0.00 2.46; C2 -1.66 0.50 3.43; H3 -1.38 1.24 4.20; H4 -2.10 -0.36 3.94; H5 -2.43 0.96 2.80; C6 0.45 2.35 2.20; H7 1.21 3.08 1.88; H8 -0.40 2.91 2.61; H9 0.96 1.85 3.06; C10 1.53 -0.77 3.45; H11 2.50 -0.38 3.10; H12 1.55 -1.87 3.33; H13 1.43 -0.55 4.52; Cu14 0.85 -5.01 1.10; Cl15 -1.83 -2.47 2.05; Al(s) -1.64 -1.13 0.17; Cu(s) 0.78 -0.68 0.00; Al(s) -0.01 1.68 0.30; Cu(s) 0.68 -5.11 -1.33; Al(s) 1.84 -3.01 0.06; Cu(s) -0.38 -6.95 0.01; Al(s) 2.16 -6.84 0.10; Al(s) -1.44 -4.54 0.21"}}, "notes": ["Past the top further bonds part, to give Al(CH3)2Cl* + Cu* + CH3*, so the path doesn't end at the equation's products, and any backward rate follows only from detailed balance."], "run_times": ["a search for a fragment's poses with the learned potential PET-MAD (128 atoms): 1,718 s on 16 vCPUs (Intel Xeon).", "a search for a step's saddles with the learned potential PET-MAD (130 atoms): 2,869 s on 16 vCPUs (AMD EPYC).", "rev-vdW-DF2 search for a saddle and its ends in our DFT code, with the learned potential PET-MAD choosing the steps, 2 runs (130 atoms): 3,378 to 7,107 s each on 16 vCPUs (AMD EPYC, Intel Xeon).", "rev-vdW-DF2 relaxation of a slab in our DFT code (115 atoms): 109 s on 16 vCPUs (Intel Xeon).", "rev-vdW-DF2 single point on a slab in our DFT code, with a search for lower electronic states, 3 runs (115 to 130 atoms): 36 to 521 s each on 16 vCPUs (AMD EPYC).", "r²SCAN+rVV10 single point on a slab in our DFT code, with a search for lower electronic states, 2 runs (115 to 130 atoms): 228 to 1,031 s each on 16 vCPUs (AMD EPYC, Intel Xeon).", "optB88-vdW single point on a slab in our DFT code, with a search for lower electronic states, 2 runs (115 to 130 atoms): 96 to 135 s each on 16 vCPUs (AMD EPYC, Intel Xeon).", "RPBE single point on a slab in our DFT code, with a search for lower electronic states, 2 runs (115 to 130 atoms): 85 to 135 s each on 16 vCPUs (AMD EPYC, Intel Xeon).", "searches for saddles and their ends with a learned potential, and not DFT (130 atoms): 41 s on one shared H100.", "rev-vdW-DF2 force constants of an adsorbate by finite differences in our DFT code, 3 runs (130 atoms): 707 to 2,883 s each on 16 vCPUs (AMD EPYC, Intel Xeon)."]}